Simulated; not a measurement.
{"material": "Al₀.₄₃₇₅Ga₀.₅₆₂₅N/Al₀.₆₈₇₅Ga₀.₃₁₂₅N on AlN(0001)", "family": "junctions of wurtzite nitrides and oxides", "design": {"substrate": "AlN", "face": "0001", "first": "Al0.4375Ga0.5625N", "second": "Al0.6875Ga0.3125N"}, "junction": "Al₀.₄₃₇₅Ga₀.₅₆₂₅N/Al₀.₆₈₇₅Ga₀.₃₁₂₅N on AlN(0001)", "substrate": "AlN", "face": "0001", "method": "VASP. Each layer is strained to the substrate's lattice and relaxed in r²SCAN+rVV10. Its band edges are HSE06's, plus the shift that spin–orbit coupling gives the valence edge in r²SCAN. A superlattice of the two, relaxed in r²SCAN, lines them up. An alloy's conduction edge is the centre of its lowest unfolded valley.", "check_against_measurements": {"summary": "Against ten measured wurtzite junctions, all with GaN or ZnO as one side, changes in the barrier for holes were worse than predicting none. That comes from ScAlN on GaN, which missed a second-hand value (Jin et al., 2020, as quoted by Lonergan et al., 2026) by 0.79 eV. Our DFT code gives the same barrier within 0.01, and the cause is unchecked. Scandium was left out of these rules after that was seen. The other nine missed by 0.07 on average, where their measured barriers average only 0.11 and none is over 0.25, so they miss the bar too. Of four barriers for electrons, two came out at about half the measured value, and one at over twice it. Larger barriers are unchecked, and the gaps weren't scored.", "properties": {"barrier for electrons": {"bar": "missed, with only four measured junctions against the six needed, which were 0.18 eV off on barriers that average 0.33", "least_change_taken_as_resolved": "0.35 eV"}, "barrier for holes": {"bar": "missed, with an error in a change of 0.25 eV, or 0.09 without one junction with scandium, where predicting no change has 0.17 and the bar is half of that", "least_change_taken_as_resolved": "0.35 eV"}}, "failed": {"barrier for holes, counting one junction with scandium, which was then left out of the family": "an error in a change of 0.25 eV, against a bar of 0.09 and 0.17 for predicting no change"}}, "limits": "The atoms are at rest and the interfaces abrupt. Each layer is taken as coherent and uniform, whether or not it could be grown so. This method's gaps are mostly too small, by up to about 0.3 eV in cubic III–V compounds, 0.5 in cubic II–VI ones and 0.9 in ZnO, so it can close a narrow gap that is really open. On this polar face the layers' polarisation gives them fields. The barriers are the steps at the interfaces, without those. An alloy's small cell can split its top valence bands without any strain, which lifts its valence edge. The small cell also mixes the valleys, so the conduction edge can lie 0.3 eV above the cell's lowest level, and is then uncertain by about 0.1. The line-up is the mean over two cuts of the alloy's cell, of which the first is shown.", "definition": "A barrier is the step in energy that a carrier meets in passing from the first layer into the second, as the mean of the superlattice's two interfaces. For electrons it is the second layer's conduction edge less the first's, and for holes the first layer's valence edge less the second's.", "barriers_eV": {"HSE06": {"electrons": 0.346, "holes": 0.187}, "HSE06 with spin–orbit coupling": {"electrons": 0.346, "holes": 0.186}}, "alignment_as_calculated": "of type I, with both carriers in the first layer, though its smaller barrier is near enough to zero for the method's error to change the type", "fields_along_0001_in_the_superlattices_layers_MV_per_cm": [-1.9, 1.1], "first_layer": {"material": "Al0.4375Ga0.5625N", "cell": "one special quasirandom structure of 32 atoms", "unstrained_a_by_Vegards_law_A": 3.147, "mean_strain_in_plane_percent": -1.43, "strain_along_growth_axis_percent": 0.86, "mean_tensile_stress_in_plane_GPa": -6.8, "mean_bond_lengths_A": {"Al–N": 1.88, "Ga–N": 1.931}, "band_gap_eV": {"HSE06": 4.265, "HSE06 with spin–orbit coupling": 4.265}, "HSE06_valleys_above_conduction_edge_eV": {"Γ": [0.0], "U": [1.43, 1.43, 1.43], "K": [1.84], "M": [2.42, 2.45, 2.43]}, "r2SCAN_splitting_of_top_two_valence_bands_by_strain_and_the_cells_low_symmetry_eV": 0.019, "structure_before_relaxing": {"cell_A": [[6.204, 0.0, 0.0], [-3.102, 5.373, 0.0], [0.0, 0.0, 10.266]], "symbols": ["Al", "N", "Al", "N", "Ga", "N", "Ga", "N", "Al", "N", "Al", "N", "Ga", "N", "Ga", "N", "Ga", "N", "Ga", "N", "Al", "N", "Ga", "N", "Ga", "N", "Al", "N", "Ga", "N", "Al", "N"], "positions_A": [[-0.0, 1.791, 1.283], [-0.0, 1.791, 3.208], [1.551, 0.895, 3.85], [1.551, 0.895, 0.642], [-0.0, 1.791, 6.416], [-0.0, 1.791, 8.341], [1.551, 0.895, 8.983], [1.551, 0.895, 5.775], [-1.551, 4.477, 1.283], [-1.551, 4.477, 3.208], [-0.0, 3.582, 3.85], [-0.0, 3.582, 0.642], [-1.551, 4.477, 6.416], [-1.551, 4.477, 8.341], [-0.0, 3.582, 8.983], [-0.0, 3.582, 5.775], [3.102, 1.791, 1.283], [3.102, 1.791, 3.208], [4.653, 0.895, 3.85], [4.653, 0.895, 0.642], [3.102, 1.791, 6.416], [3.102, 1.791, 8.341], [4.653, 0.895, 8.983], [4.653, 0.895, 5.775], [1.551, 4.477, 1.283], [1.551, 4.477, 3.208], [3.102, 3.582, 3.85], [3.102, 3.582, 0.642], [1.551, 4.477, 6.416], [1.551, 4.477, 8.341], [3.102, 3.582, 8.983], [3.102, 3.582, 5.775]]}, "structure_after_relaxing": {"cell_A": [[6.204, 0.0, 0.0], [-3.102, 5.373, 0.0], [0.0, 0.0, 10.266]], "symbols": ["Al", "N", "Al", "N", "Ga", "N", "Ga", "N", "Al", "N", "Al", "N", "Ga", "N", "Ga", "N", "Ga", "N", "Ga", "N", "Al", "N", "Ga", "N", "Ga", "N", "Al", "N", "Ga", "N", "Al", "N"], "positions_A": [[0.005, 1.791, 1.303], [0.034, 1.807, 3.194], [1.549, 0.892, 3.833], [1.519, 0.875, 0.686], [0.009, 1.795, 6.4], [0.004, 1.795, 8.335], [1.555, 0.895, 8.999], [1.586, 0.912, 5.727], [-1.558, 4.476, 1.301], [-1.557, 4.477, 3.206], [-0.006, 3.58, 3.819], [-0.035, 3.564, 0.699], [-1.551, 4.477, 6.401], [-1.583, 4.459, 8.347], [-0.006, 3.583, 9.014], [-0.003, 3.583, 5.703], [3.1, 1.8, 1.299], [3.069, 1.814, 3.239], [4.655, 0.899, 3.855], [4.686, 0.917, 0.667], [3.093, 1.796, 6.402], [3.094, 1.831, 8.302], [4.646, 0.901, 8.983], [4.619, 0.913, 5.798], [1.562, 4.473, 1.297], [1.558, 4.439, 3.243], [3.109, 3.583, 3.849], [3.141, 3.601, 0.603], [1.551, 4.466, 6.41], [1.579, 4.454, 8.363], [3.105, 3.577, 8.979], [3.104, 3.543, 5.734]]}}, "second_layer": {"material": "Al0.6875Ga0.3125N", "cell": "one special quasirandom structure of 32 atoms", "unstrained_a_by_Vegards_law_A": 3.127, "mean_strain_in_plane_percent": -0.8, "strain_along_growth_axis_percent": 0.57, "mean_tensile_stress_in_plane_GPa": -3.7, "mean_bond_lengths_A": {"Al–N": 1.884, "Ga–N": 1.934}, "band_gap_eV": {"HSE06": 4.799, "HSE06 with spin–orbit coupling": 4.797}, "HSE06_valleys_above_conduction_edge_eV": {"Γ": [0.0], "U": [1.1, 1.11, 1.1], "K": [1.39], "M": [1.96, 2.02, 1.96]}, "r2SCAN_splitting_of_top_two_valence_bands_by_strain_and_the_cells_low_symmetry_eV": 0.019, "structure_before_relaxing": {"cell_A": [[6.204, 0.0, 0.0], [-3.102, 5.373, 0.0], [0.0, 0.0, 10.121]], "symbols": ["Al", "N", "Al", "N", "Al", "N", "Ga", "N", "Al", "N", "Al", "N", "Al", "N", "Ga", "N", "Al", "N", "Ga", "N", "Al", "N", "Ga", "N", "Ga", "N", "Al", "N", "Al", "N", "Al", "N"], "positions_A": [[-0.0, 1.791, 1.265], [-0.0, 1.791, 3.163], [1.551, 0.895, 3.795], [1.551, 0.895, 0.633], [-0.0, 1.791, 6.325], [-0.0, 1.791, 8.223], [1.551, 0.895, 8.856], [1.551, 0.895, 5.693], [-1.551, 4.477, 1.265], [-1.551, 4.477, 3.163], [-0.0, 3.582, 3.795], [-0.0, 3.582, 0.633], [-1.551, 4.477, 6.325], [-1.551, 4.477, 8.223], [-0.0, 3.582, 8.856], [-0.0, 3.582, 5.693], [3.102, 1.791, 1.265], [3.102, 1.791, 3.163], [4.653, 0.895, 3.795], [4.653, 0.895, 0.633], [3.102, 1.791, 6.325], [3.102, 1.791, 8.223], [4.653, 0.895, 8.856], [4.653, 0.895, 5.693], [1.551, 4.477, 1.265], [1.551, 4.477, 3.163], [3.102, 3.582, 3.795], [3.102, 3.582, 0.633], [1.551, 4.477, 6.325], [1.551, 4.477, 8.223], [3.102, 3.582, 8.856], [3.102, 3.582, 5.693]]}, "structure_after_relaxing": {"cell_A": [[6.204, 0.0, 0.0], [-3.102, 5.373, 0.0], [0.0, 0.0, 10.129]], "symbols": ["Al", "N", "Al", "N", "Al", "N", "Ga", "N", "Al", "N", "Al", "N", "Al", "N", "Ga", "N", "Al", "N", "Ga", "N", "Al", "N", "Ga", "N", "Ga", "N", "Al", "N", "Al", "N", "Al", "N"], "positions_A": [[0.004, 1.792, 1.281], [0.033, 1.812, 3.172], [1.553, 0.895, 3.788], [1.551, 0.893, 0.696], [0.008, 1.793, 6.298], [0.006, 1.79, 8.177], [1.551, 0.892, 8.864], [1.554, 0.895, 5.687], [-1.556, 4.474, 1.279], [-1.554, 4.476, 3.183], [-0.007, 3.581, 3.801], [-0.036, 3.563, 0.673], [-1.554, 4.478, 6.296], [-1.586, 4.461, 8.188], [-0.005, 3.582, 8.852], [-0.002, 3.583, 5.697], [3.099, 1.799, 1.268], [3.068, 1.815, 3.16], [4.65, 0.903, 3.81], [4.655, 0.934, 0.679], [3.094, 1.796, 6.312], [3.096, 1.83, 8.2], [4.653, 0.898, 8.85], [4.65, 0.896, 5.758], [1.558, 4.471, 1.275], [1.553, 4.438, 3.221], [3.108, 3.579, 3.804], [3.141, 3.563, 0.614], [1.553, 4.468, 6.309], [1.584, 4.455, 8.205], [3.106, 3.581, 8.846], [3.104, 3.58, 5.693]]}}, "superlattice_before_relaxing": {"cell_A": [[6.204, 0.0, 0.0], [-3.102, 5.373, 0.0], [0.0, 0.0, 30.593]], "symbols": ["Al", "N", "Al", "N", "Ga", "N", "Ga", "N", "Al", "N", "Al", "N", "Ga", "N", "Ga", "N", "Ga", "N", "Ga", "N", "Al", "N", "Ga", "N", "Ga", "N", "Al", "N", "Ga", "N", "Al", "N", "Al", "N", "Al", "N", "Al", "N", "Al", "N", "Ga", "N", "Ga", "N", "Ga", "N", "Al", "N", "Al", "N", "Al", "N", "Al", "N", "Ga", "N", "Al", "N", "Al", "N", "Al", "N", "Ga", "N", "Al", "N", "Ga", "N", "Al", "N", "Ga", "N", "Ga", "N", "Al", "N", "Al", "N", "Al", "N", "Al", "N", "Al", "N", "Al", "N", "Al", "N", "Al", "N", "Ga", "N", "Ga", "N", "Al", "N"], "positions_A": [[0.005, 1.791, 1.303], [0.034, 1.807, 3.194], [1.549, 0.892, 3.833], [1.519, 0.875, 0.686], [0.009, 1.795, 6.4], [0.004, 1.795, 8.335], [1.555, 0.895, 8.999], [1.586, 0.912, 5.727], [-1.558, 4.476, 1.301], [-1.557, 4.477, 3.206], [-0.006, 3.58, 3.819], [-0.035, 3.564, 0.699], [-1.551, 4.477, 6.401], [-1.583, 4.459, 8.347], [-0.006, 3.583, 9.014], [-0.003, 3.583, 5.703], [3.1, 1.8, 1.299], [3.069, 1.814, 3.239], [4.655, 0.899, 3.855], [4.686, 0.917, 0.667], [3.093, 1.796, 6.402], [3.094, 1.831, 8.302], [4.646, 0.901, 8.983], [4.619, 0.913, 5.798], [1.562, 4.473, 1.297], [1.558, 4.439, 3.243], [3.109, 3.583, 3.849], [3.141, 3.601, 0.603], [1.551, 4.466, 6.41], [1.579, 4.454, 8.363], [3.105, 3.577, 8.979], [3.104, 3.543, 5.734], [0.005, 1.791, 11.569], [0.034, 1.807, 13.46], [1.549, 0.892, 14.099], [1.519, 0.875, 10.952], [-1.558, 4.476, 11.567], [-1.557, 4.477, 13.472], [-0.006, 3.58, 14.085], [-0.035, 3.564, 10.965], [3.1, 1.8, 11.565], [3.069, 1.814, 13.505], [4.655, 0.899, 14.121], [4.686, 0.917, 10.933], [1.562, 4.473, 11.563], [1.558, 4.439, 13.509], [3.109, 3.583, 14.115], [3.141, 3.601, 10.869], [0.004, 1.792, 16.68], [0.033, 1.812, 18.571], [1.553, 0.895, 19.187], [1.551, 0.893, 16.095], [0.008, 1.793, 21.697], [0.006, 1.79, 23.576], [1.551, 0.892, 24.263], [1.554, 0.895, 21.086], [-1.556, 4.474, 16.678], [-1.554, 4.476, 18.582], [-0.007, 3.581, 19.2], [-0.036, 3.563, 16.072], [-1.554, 4.478, 21.696], [-1.586, 4.461, 23.587], [-0.005, 3.582, 24.251], [-0.002, 3.583, 21.096], [3.099, 1.799, 16.667], [3.068, 1.815, 18.559], [4.65, 0.903, 19.209], [4.655, 0.934, 16.078], [3.094, 1.796, 21.711], [3.096, 1.83, 23.599], [4.653, 0.898, 24.249], [4.65, 0.896, 21.157], [1.558, 4.471, 16.674], [1.553, 4.438, 18.62], [3.108, 3.579, 19.203], [3.141, 3.563, 16.013], [1.553, 4.468, 21.708], [1.584, 4.455, 23.604], [3.106, 3.581, 24.245], [3.104, 3.58, 21.092], [0.004, 1.792, 26.81], [0.033, 1.812, 28.7], [1.553, 0.895, 29.317], [1.551, 0.893, 26.225], [-1.556, 4.474, 26.807], [-1.554, 4.476, 28.711], [-0.007, 3.581, 29.329], [-0.036, 3.563, 26.202], [3.099, 1.799, 26.796], [3.068, 1.815, 28.688], [4.65, 0.903, 29.338], [4.655, 0.934, 26.207], [1.558, 4.471, 26.804], [1.553, 4.438, 28.749], [3.108, 3.579, 29.332], [3.141, 3.563, 26.143]]}, "superlattice_after_relaxing": {"cell_A": [[6.204, 0.0, 0.0], [-3.102, 5.373, 0.0], [0.0, 0.0, 30.593]], "symbols": ["Al", "N", "Al", "N", "Ga", "N", "Ga", "N", "Al", "N", "Al", "N", "Ga", "N", "Ga", "N", "Ga", "N", "Ga", "N", "Al", "N", "Ga", "N", "Ga", "N", "Al", "N", "Ga", "N", "Al", "N", "Al", "N", "Al", "N", "Al", "N", "Al", "N", "Ga", "N", "Ga", "N", "Ga", "N", "Al", "N", "Al", "N", "Al", "N", "Al", "N", "Ga", "N", "Al", "N", "Al", "N", "Al", "N", "Ga", "N", "Al", "N", "Ga", "N", "Al", "N", "Ga", "N", "Ga", "N", "Al", "N", "Al", "N", "Al", "N", "Al", "N", "Al", "N", "Al", "N", "Al", "N", "Al", "N", "Ga", "N", "Ga", "N", "Al", "N"], "positions_A": [[0.013, 1.795, 1.291], [0.04, 1.81, 3.19], [1.55, 0.892, 3.834], [1.516, 0.872, 0.637], [0.009, 1.795, 6.405], [0.004, 1.795, 8.347], [1.555, 0.896, 9.01], [1.586, 0.912, 5.733], [-1.55, 4.479, 1.288], [-1.552, 4.479, 3.201], [-0.006, 3.581, 3.822], [-0.039, 3.561, 0.649], [-1.552, 4.477, 6.405], [-1.583, 4.46, 8.359], [-0.005, 3.584, 9.022], [-0.002, 3.583, 5.711], [3.091, 1.794, 1.298], [3.067, 1.812, 3.241], [4.658, 0.9, 3.85], [4.687, 0.916, 0.695], [3.094, 1.797, 6.403], [3.095, 1.832, 8.312], [4.646, 0.901, 8.996], [4.62, 0.914, 5.801], [1.552, 4.465, 1.295], [1.555, 4.437, 3.246], [3.111, 3.584, 3.841], [3.142, 3.6, 0.627], [1.553, 4.467, 6.413], [1.581, 4.455, 8.374], [3.105, 3.577, 8.99], [3.106, 3.544, 5.734], [0.006, 1.793, 11.584], [0.038, 1.81, 13.478], [1.545, 0.89, 14.124], [1.52, 0.876, 10.969], [-1.556, 4.477, 11.581], [-1.555, 4.479, 13.49], [-0.01, 3.579, 14.114], [-0.035, 3.564, 10.98], [3.099, 1.8, 11.585], [3.067, 1.814, 13.534], [4.66, 0.903, 14.14], [4.686, 0.918, 10.954], [1.56, 4.472, 11.583], [1.555, 4.438, 13.539], [3.113, 3.586, 14.135], [3.141, 3.601, 10.888], [0.011, 1.797, 16.657], [0.038, 1.815, 18.55], [1.552, 0.895, 19.177], [1.548, 0.892, 16.03], [0.007, 1.793, 21.69], [0.005, 1.79, 23.57], [1.552, 0.892, 24.26], [1.553, 0.894, 21.075], [-1.55, 4.479, 16.655], [-1.55, 4.478, 18.562], [-0.008, 3.581, 19.191], [-0.04, 3.561, 16.009], [-1.554, 4.477, 21.688], [-1.586, 4.46, 23.58], [-0.005, 3.582, 24.249], [-0.003, 3.582, 21.086], [3.091, 1.795, 16.652], [3.063, 1.814, 18.544], [4.651, 0.904, 19.19], [4.655, 0.935, 16.086], [3.095, 1.796, 21.7], [3.097, 1.83, 23.591], [4.652, 0.897, 24.25], [4.65, 0.896, 21.141], [1.548, 4.466, 16.663], [1.55, 4.437, 18.606], [3.109, 3.58, 19.185], [3.141, 3.565, 16.021], [1.554, 4.469, 21.699], [1.585, 4.455, 23.596], [3.106, 3.58, 24.242], [3.104, 3.58, 21.077], [0.004, 1.791, 26.812], [0.036, 1.812, 28.7], [1.548, 0.891, 29.327], [1.551, 0.892, 26.223], [-1.556, 4.474, 26.808], [-1.552, 4.475, 28.71], [-0.012, 3.577, 29.341], [-0.036, 3.562, 26.2], [3.098, 1.797, 26.804], [3.066, 1.812, 28.7], [4.654, 0.903, 29.346], [4.654, 0.933, 26.21], [1.557, 4.469, 26.812], [1.55, 4.435, 28.762], [3.112, 3.58, 29.336], [3.14, 3.561, 26.143]]}, "run_times": ["r²SCAN+rVV10 relaxation of a strained layer in VASP, 2 runs (32 atoms): 1,155 to 1,383 s each on 16 vCPUs (AMD EPYC, Intel Xeon).", "r²SCAN and HSE06 levels of a strained layer in VASP, 2 runs (32 atoms): 995 to 2,197 s each on 16 vCPUs (AMD EPYC).", "r²SCAN levels of a strained layer, without and with spin–orbit coupling, in VASP, 2 runs (32 atoms): 772 to 943 s each on 16 vCPUs (AMD EPYC, Intel Xeon).", "r²SCAN relaxation of the superlattice in VASP, 2 runs (96 atoms): 804 to 924 s each on 60 vCPUs (AMD EPYC)."]}